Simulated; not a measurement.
{"formula": "Ta2O5", "space_group": "Cm", "property": "point defect", "of": {"defect": "W on Ta's site", "site": ["Ta", "2a", 0.4796, 0, 0.4523]}, "method": {"name": "HSE06 supercell at one k-point, with the atoms held where r²SCAN left them after a search in PBEsol, and corrected for its size, with a higher spin's energy counted from its closed shell's by a second code", "program": "VASP 6.6.1, with our DFT code for the band gap and the permittivities, our DFT code for the energy of a higher spin against its closed shell, and pydefect 0.10.1 for the correction", "known_error": "Twenty donors' levels were 0.13 eV from measured ones on average, but the eight deeper than 0.1 eV were 0.3 off and the worst 1.2. None of those checks against measurement had a state whose energy was counted from its closed shell's by a second code, as one is here."}, "notes": ["Where W has a partly filled d or f shell, its levels are less sure, since its structures and spins come from semilocal functionals, and a hybrid too can misplace such a shell.", "In such a compound of Ta, HSE06's gap may be too wide as well as too narrow, and the levels' depths err with it.", "Spin–orbit coupling is left out, though it is strong in the 5d shell of W, so any level or spin that involves that shell is less sure.", "The remaining notes are on the crystal's structure and ground state.", "In a wide-gap oxide of Ti, V, Nb, Ta, Mo or W, the gap in r²SCAN is typically 0 to 15% below the measured edge of absorption, by our tests."], "caution": "Some of these results are doubtful; see the notes after them.", "values": {"host_band_gap_eV": 4.64, "stable_charges": [1, 0, -1], "transition_levels": [{"charges": "+1/0", "above_valence_band_eV": 3.52, "below_conduction_band_eV": 1.12}, {"charges": "0/-1", "above_valence_band_eV": 4.16, "below_conduction_band_eV": 0.47}]}, "structure": {"cell": {"a": 12.646, "b": 6.989, "c": 7.149, "beta": 121.84}, "sites": [["Ta", "2a", 0, 0, 0], ["Ta", "2a", 0.0483, 0, 0.5536], ["Ta", "2a", 0.4796, 0, 0.4523], ["Ta", "2a", 0.5438, 0, 0.0457], ["Ta", "4b", 0.2739, 0.2641, 0.0405], ["O", "2a", 0.0739, 0, 0.3191], ["O", "2a", 0.3158, 0, 0.161], ["O", "2a", 0.5091, 0, 0.7393], ["O", "2a", 0.5946, 0, 0.3662], ["O", "2a", 0.7285, 0, 0.1449], ["O", "2a", 0.8262, 0, 0.9457], ["O", "2a", 0.9562, 0, 0.7042], ["O", "4b", 0.1249, 0.208, 0.0603], ["O", "4b", 0.165, 0.1949, 0.737], ["O", "4b", 0.4238, 0.2005, 0.9943], ["O", "4b", 0.4255, 0.269, 0.3751]], "relaxed_in": "r²SCAN", "starting_structure": "a calculated one from the Materials Project"}, "ground_state": {"method": "r²SCAN", "program": "our DFT code", "energy_above_hull_meV_per_atom": 56, "magnetic_order": "none"}, "notes_on_the_results": {"notes": ["Charges from +1 to −1 were calculated, in a supercell of 84 atoms whose images lie 10.0 Å apart. There, at one mean-value k-point, away from Γ, VASP relaxed twelve defect structures with PBEsol, and then, with r²SCAN, the best at each charge that the defect held. A relaxation stops, often at its first step in the second functional, once it is predicted to gain under 4 meV more in the first or 8 meV in the second, and that gain is counted. One that runs out of steps may have up to 50 meV left. The size correction (after Kumagai and Oba) uses a static permittivity of 22 to 33 by axis. Of three sites it is on the one that is lowest at a charge of +1, by 0.15 and 0.23 eV in PBEsol. Its other charges were started only there, and on another site its levels may differ. Of the five sites that Ta has, only three were calculated.", "VASP then ran HSE06 on three of the defect's structures and on the perfect cell, with the atoms held. Those are the states that were stable in r²SCAN or might become so, with any other spin that lay lowest in PBEsol but that neither of the two could hold, and the hybrid hasn't tested any other charge. The valence-band top is the perfect cell's highest level, moved by r²SCAN's step from its k-point to the true top, and the gap of 4.6 eV is HSE06's by our DFT code. These values leave out spin–orbit coupling, which narrows the ground state's gap by 0.04 eV.", "As the Fermi level rises through the gap, the defect's charge goes from +1 to 0, then −1. (+1/0) lies 3.52 eV above the valence-band top and 1.12 eV below the conduction-band bottom. (0/−1) lies 4.16 eV above the valence-band top and 0.47 eV below the conduction-band bottom.", "At a charge of +1, it has 5 O at 1.77 to 1.98 Å, where Ta had 5 O at 1.85 to 2.02 Å. At a charge of 0, with one unpaired electron and 80% of the atoms' spin on one W, it has 5 O at 1.77 to 1.99 Å, where Ta had 5 O at 1.85 to 2.02 Å. At a charge of −1, with two unpaired electrons and 66% of the atoms' spin on one W, it has 5 O at 1.86 to 2.06 Å, where Ta had 5 O at 1.85 to 2.02 Å.", "Where a closed shell's last filled and first empty orbitals lay close in energy and were at least partly localised, our DFT code relaxed it in r²SCAN both without spin and as a triplet. For the charge of −1, where they lay 0.36 eV apart, the triplet was then relaxed in VASP too, and there it lies 0.14 eV lower than the closed shell, and so takes its place. So the spin at −1 is unsure in r²SCAN. Our DFT code then ran HSE06 on both spins, each held at its own structure in r²SCAN. The higher spin's energy is VASP's for the closed shell plus our DFT code's difference, and its atoms' spins are our DFT code's, by Hirshfeld's partition. In HSE06 the triplet at −1 is 0.33 eV lower than the closed shell, and takes its place. No state with opposed spins and no net moment was sought.", "At a charge of −1, HSE06 leaves a force of 0.9 eV/Å, net of any in the perfect cell, on an atom, so that state might gain up to some tenths of an eV by relaxing.", "Each charge's spin was chosen at a k-point that splits degenerate levels, and in PBEsol unless another came close there or a triplet was run as above, so a higher one may be the true one. Only the nearest neighbours are listed, so longer bonds may be left out.", "The remaining notes are on the crystal's structure and ground state.", "The crystal lies 56 meV per atom above another structure of this formula, one built by analogy with a form of Nb₂O₅, in space group C2/c.", "Another structure of this formula, one from the Materials Project in space group C2/m, lies 42 meV per atom below the crystal."]}, "run_times": {"this_property": ["Our DFT code, r²SCAN single point (21 atoms, 48 k-points): 16 s on 4 vCPUs (AMD EPYC).", "Our DFT code, HSE06 single point with band energies (21 atoms, 3×3×3 k-mesh, bands at 6 k-points): 1.9 min on 16 vCPUs (AMD EPYC).", "Our DFT code, r²SCAN single point with band energies (21 atoms, 75 k-points, bands at 4 k-points): 26 s on 4 vCPUs (AMD EPYC).", "Our DFT code, r²SCAN DFPT Γ-point phonons, permittivity and Born charges with their ground state (21 atoms, 48 k-points, further k-points of its own for the field's response): 69 s on 16 vCPUs (AMD EPYC).", "pydefect, finite-size charge corrections, 17 runs: 2 to 3 s each on 4 vCPUs, summing to 42 s.", "Our DFT code, r²SCAN relaxation of a supercell's atoms, to compare its spins, 2 runs (84 atoms, 1 k-point): 3.2 min (3 steps) and 16 min (spin-polarised, 6 steps) on 4 vCPUs (Intel Xeon).", "Our DFT code, HSE06 single point of a supercell, to compare its spins, 2 runs (84 atoms, 1 k-point): 13 min and 24 min (spin-polarised) on 4 vCPUs (Intel Xeon).", "Its runs, timed or not, include those on the perfect crystal, and the semilocal search for the defect's structures."]}}